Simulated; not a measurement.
{"film": "amorphous In–Ga oxide (In:Ga = 2:1)", "defect": "two H in an oxygen vacancy", "method": "Plane-wave PAW DFT in VASP 6.6.1, with the potentials In_d, Ga_d_GW, Zn, O and H, at 450 eV, in a periodic amorphous cell of about 72 metal atoms, made self-consistent at the one k-point (¼, ¼, ¼). Each run begins with a rough one in PBEsol, which in a charged cell gives a BRMIX warning, as it starts from neutral atoms. Every run is a single point at a structure that r²SCAN relaxed in our DFT code, in a cell that a learned potential had quenched. A defect's structure is a minimum from a search about one site. It needn't be the lowest there, nor its charge the stable one. The cell has one defect for about 100 O, and a uniform background cancels any charge. Its O are matched to the perfect film's by the least movement, which also names any vacant site, and a distance from the defect is from the nearest of that site and its H. r²SCAN and LAK are meta-GGAs, and HSE06 is a screened hybrid. A shift is a core electron's binding energy, as XPS sees it, less its element's mean in the perfect cell. An initial-state shift has no hole, and is that of the depth of r²SCAN's 1s level, for the metals too. A shift with the hole comes from the cost in total energy of taking an electron from one atom's O 1s, In 3d, Ga 2p or Zn 2p shell and out of the cell, while the valence electrons relax, without spin, and the atoms and the other core electrons are held. That cost less the 1s level's depth is set against its mean over eight O, or two atoms of that metal, drawn at random from the perfect cell, and the difference is added to the initial-state shift. A defect's cell is aligned with the perfect one on the levels of the half of the atoms that lie furthest from the defect. The atoms described are any hydroxyl's O, the nearest metal to any H on metal and, where electrons are trapped, the nearby metal or pair of metals whose spheres gain most s electrons in r²SCAN. Beside an H, those must also match the metals that hold the electrons in our DFT code. If that leaves no O or no metal, the most changed one is added, which is that within 4 Å whose 1s level the defect moves most, up or down. In, Ga and Zn count as bonded to O within 2.65, 2.35 and 2.5 Å, and to H within 2.45, 2.2 and 2.25, and H to O within 1.3.", "film's_making": "The film is modelled by 8 cubic, periodic and stoichiometric cells of 180 atoms, with no surface and no hydrogen of their own. A learned potential cooled each from a melt, at 10 K/ps from 1,900 to 700 K, at no pressure. r²SCAN relaxed the cells to zero pressure, though a cube keeps a shear stress of about 1 GPa, and aged them: it put a vacancy (neutral, and +2) or a proton at each O, or a hydride beside each metal atom, relaxed, undid that and relaxed again, and kept any form that was over 0.04 eV lower with no O–O or metal–metal bond. A wider search can still find lower ones. A sputtered or ALD film isn't made so, and its structure may differ.", "known_errors": "An initial-state shift can have the wrong sign beside a defect: in our first 450 or so defects, r²SCAN's hole added 0.4 to 1.0 eV at a hydroxyl, and took 0.3 to 1.0 eV from a metal with trapped electrons, 0.2 ± 0.1 from a hydride's metal and 0.1 ± 0.2 from an O beside a vacancy. Beside a charged defect that was alone, with no free carriers, the shifts would be roughly 0.2 eV higher for each positive charge and lower for each negative one, which can be 100% of them, and that isn't added. The few drawn atoms leave the zero of the shifts with a hole unsure by about 0.04 eV, or 8% of a shift of 0.5 eV. In five defects' cells, a cutoff of 600 eV or four k-points moved r²SCAN's shifts by at most 0.01 eV, or 2% of their mean size. Between gases, such shifts were within about 5% of those of PySCF with all electrons, though each metal had only two or three gases. No larger cell was tried, and no second code has repeated a film.", "lab_check": "Against hydroxyls' measured O 1s shifts in eight crystalline hydroxides and oxyhydroxides, r²SCAN's were 14% (0.16 eV) off on average, mostly too small, which passes our bar of 25%. LAK's and HSE06's were 12% off. In amorphous InGaZnO₄, ZnGa₂O₄ and ZnAl₂O₄, seven separations of O 1s from a metal's line, less the same in that metal's own oxide, were 92% (0.23 eV) off in r²SCAN, which misses that bar, though the sources themselves scatter by 0.1 to 0.3 eV. The shifts of metal–metal bonds in GaSe and InSe had the right sign and were 33% too small, but are too few for a test. No shift at a vacancy or a hydride was checked.", "series": "XPS shifts: pairs of H in oxygen vacancies in amorphous In–Ga oxide (In:Ga = 2:1)", "cell": {"name": "cell 7, site 164", "atoms_with_no_defect": "In48 Ga24 O108", "side_Å": 13.21, "film's_density_g/cm³": 6.44}, "charge": "+2", "hydrogen_is": "one H on metal and a hydroxyl", "metals_about_the_vacant_site_in_the_perfect_film": "InGa2", "atoms_within_4_Å_of_the_defect_or_described_below,_by_their_numbers_in_this_cell,_xyz_in_Å": "the vacant site: -0.22 -0.32 0.09; H 179: 0.00 0.00 0.00; H 180: 1.50 0.88 1.85; O 153: 0.89 1.37 2.43; Ga 62: 0.61 1.17 -0.87; O 129: 3.52 1.12 2.32; Ga 58: 0.83 -2.08 0.57; O 83: -0.13 -1.59 2.07; In 28: -1.11 0.57 2.15; In 7: 2.35 1.59 4.05; O 101: 2.40 -1.17 0.69; O 98: 1.81 2.49 -0.22; In 13: 0.94 3.45 1.54; O 117: 1.94 0.16 -1.81; O 114: -0.97 2.39 0.75; O 128: -2.79 0.01 0.98; O 92: 0.51 -2.62 -1.23; In 42: 3.53 -1.15 2.42; O 155: 2.45 -0.73 4.15; In 1: -1.73 -2.15 -1.71; O 75: -0.35 2.02 -2.18; O 148: -0.72 -0.87 -2.97; In 39: 4.03 2.52 0.81; O 132: -2.04 -3.11 0.21; Ga 64: 3.32 -0.60 -0.79; O 107: 1.78 3.74 3.84; In 15: 0.57 -1.69 4.22; O 164: -1.10 -0.34 4.19; O 87: 2.97 4.27 1.48; In 26: 1.24 -1.77 -3.09; O 156: 4.74 0.27 -0.08; In 23: -1.82 3.19 -1.23; In 29: -3.59 -1.89 1.19; O 113: 1.01 -3.86 1.10; O 134: -3.21 1.63 -1.51; O 85: -3.65 -1.24 -1.71", "atoms": [{"line": "O 1s of atom 153", "is": "a hydroxyl's O", "neighbours_(and_how_many_O_each_metal_has)": "In at 2.17 Å (6 O), In at 2.20 Å (6 O), In at 2.27 Å (6 O); H at 0.974 Å", "from_the_defect_Å": 0.97, "in_the_perfect_film": "In at 2.06 Å (6 O), In at 2.06 Å (7 O), In at 2.08 Å (6 O)", "moved_from_there_Å": 0.17, "initial-state_shift_in_r²SCAN_eV": 1.58, "of_which_the_change_from_the_perfect_film_eV": 2.16, "shift_with_the_hole_eV": {"r²SCAN": 2.26, "LAK": 2.42, "HSE06": 2.29}}, {"line": "Ga 2p of atom 62", "is": "the nearest metal to an H on metal", "neighbours": "O at 1.83, 1.90 and 1.92 Å; H at 1.59 Å; nearest metal In at 3.18 Å", "from_the_defect_Å": 1.59, "in_the_perfect_film": "O at 1.86, 1.86, 1.92, 1.97 and 2.35 Å; nearest metal In at 3.15 Å", "moved_from_there_Å": 0.14, "initial-state_shift_in_r²SCAN_eV": 0.41, "of_which_the_change_from_the_perfect_film_eV": 0.23, "shift_with_the_hole_eV": {"r²SCAN": 0.23, "LAK": 0.25, "HSE06": 0.21}}], "other_atoms_within_4_Å": {"columns": "the atom (and its neighbours), its distance from the defect in Å, its initial-state shift in r²SCAN, and the change in that from the perfect film, in eV", "rows": ["O 129 (In3Ga) 2.08 -0.17 0.21", "Ga 58 (4 O, was 5 O) 2.11 0.50 0.51", "O 83 (In3Ga) 2.35 0.51 0.56", "In 28 (6 O, was 7 O) 2.41 0.46 0.42", "In 7 (6 O) 2.46 -0.10 0.41", "O 101 (InGa2) 2.52 0.93 0.38", "O 98 (In3Ga) 2.64 0.57 0.18", "In 13 (6 O) 2.65 0.73 0.48", "O 117 (InGa3) 2.66 0.82 0.10", "O 114 (In4, was In4Ga) 2.68 -0.19 0.24", "O 128 (In2Ga, was In3Ga) 2.74 0.26 -0.35", "O 92 (In3Ga) 2.76 1.00 0.41", "In 42 (5 O) 2.93 0.38 0.17", "O 155 (In4) 2.96 0.12 0.14", "In 1 (5 O) 2.98 0.51 0.07", "O 75 (In2Ga) 3.00 0.13 0.12", "O 148 (In3) 3.15 0.26 0.05", "In 39 (6 O) 3.19 0.08 0.03", "O 132 (In4) 3.33 0.38 0.01", "Ga 64 (4 O) 3.46 0.49 0.12", "O 107 (In3Ga) 3.49 0.59 0.38", "In 15 (5 O) 3.63 0.34 0.38", "O 164 (In3Ga) 3.70 0.32 0.25", "O 87 (In4) 3.71 0.10 0.12", "In 26 (6 O) 3.77 0.72 0.14", "O 156 (In3Ga) 3.82 0.26 -0.05", "In 23 (6 O) 3.87 0.00 0.11", "In 29 (5 O) 3.88 0.01 -0.15", "O 113 (In3Ga) 3.88 0.43 0.45", "O 134 (In2Ga) 3.91 -0.31 -0.10", "O 85 (In3) 3.99 0.12 -0.06"]}, "initial-state_shifts_in_r²SCAN_of_the_cell's_106_O_other_than_a_hydroxyl's": {"mean_change_from_the_perfect_film_of_the_19_within_4_Å_eV": 0.16, "greatest_eV": {"here": 1.0, "at_the_same_sites_in_the_perfect_film": 0.89}, "number_over_+0.8_eV": {"here": 6, "at_the_same_sites_in_the_perfect_film": 3}}, "rough_addition_to_the_shifts_beside_the_defect_if_it_were_alone,_with_no_background_or_free_carriers,_as_a_point_charge_in_the_film's_calculated_static_permittivity_eV": 0.34, "mean_seconds_for_one_hole_on_16_vCPUs,_with_the_last_two_starting_from_r²SCAN's_orbitals": {"the start in PBEsol": 272, "r²SCAN": 430, "LAK": 690, "HSE06": 2368}, "run_times": ["r²SCAN ground state, with core levels and field gradients, in VASP, 2 runs (180 to 181 atoms): 745 to 808 s each on 16 vCPUs (AMD EPYC).", "single points with a core hole in r²SCAN, then LAK, then HSE06, in VASP, 2 runs (181 atoms): 2,877 to 4,648 s each on 16 vCPUs (AMD EPYC, Intel Xeon).", "LAK ground state, with core levels and field gradients, in VASP (181 atoms): 977 s on 16 vCPUs (Intel Xeon).", "HSE06 ground state, with core levels and field gradients, in VASP (181 atoms): 2,686 s on 16 vCPUs (AMD EPYC)."]}